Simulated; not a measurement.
{"formula": "Ti3Ni4Bi2Sb2", "space_group": "I-42m", "property": "Seebeck coefficient against doping and temperature", "of": {"carriers": "holes"}, "method": {"name": "Boltzmann equation at a constant relaxation time, on HSE06's bands with spin–orbit coupling, as our own script fitted them to its levels and r²SCAN's", "program": "The DFT code and BoltzTraP2 26.3.1", "known_error": "In our tests on 16 doped crystals with gaps under 1 eV in r²SCAN, it missed 66 measured coefficients by 20 μV/K in the median, and nine in ten by under 70."}, "notes": ["In an intermetallic compound of a transition metal, HSE06 can make the gap far too wide.", "Each mass is that of one parabolic band with as many holes and the same conductivity or Seebeck coefficient. Those are of the holes alone, and count the undoped crystal's own among them.", "While one sign of carrier conducts, the coefficient depends on how the relaxation time changes with energy, and not on its length. The second set of values has scattering in proportion to the density of states, which in doped crystals missed measurements by more, nearly always falling short, and sometimes had the wrong sign.", "The highest power factor is sought among the dopings of 10¹⁷ to 10²¹ per cm³ that give the coefficient the carriers' own sign, and leave the Fermi level within 0.5 eV of the gap.", "Doping only moves the Fermi level in the static crystal's bands, which is crude at 10²¹ per cm³. Phonon drag and polarons are left out, and whether the crystal can be so doped or so heated isn't calculated."], "caution": "Some of these results are doubtful; see the notes after them.", "values": {"net_doping_per_cm3": [1e+18, 1e+19, 1e+20, 1e+21], "seebeck_coefficient_microvolt_per_K": {"300 K": [556, 358, 163, 50], "600 K": [505, 431, 238, 95], "900 K": [-4, 287, 296, 135]}, "seebeck_coefficient_with_scattering_by_density_of_states_microvolt_per_K": {"300 K": [534, 337, 147, -30], "600 K": [476, 394, 197, 6], "900 K": [38, 268, 233, 47]}, "seebeck_coefficient_by_axis_microvolt_per_K": {"a": {"300 K": [556, 358, 163, 40], "600 K": [560, 427, 232, 79], "900 K": [143, 351, 284, 117]}, "c": {"300 K": [null, 315, 146, 196], "600 K": [-262, 574, 432, 237], "900 K": [-404, -125, 449, 256]}}, "conductivity_over_relaxation_time_1e18_per_ohm_m_s": {"300 K": [0.034, 0.34, 3.4, 24], "600 K": [0.036, 0.3, 3.0, 22], "900 K": [0.27, 0.36, 2.4, 19]}, "conductivity_over_relaxation_time_by_axis_1e18_per_ohm_m_s": {"a": {"300 K": [0.051, 0.51, 5.0, 34], "600 K": [0.051, 0.44, 4.3, 29], "900 K": [0.3, 0.47, 3.4, 24]}, "c": {"300 K": [null, 0.017, 0.13, 5.0], "600 K": [0.0073, 0.024, 0.25, 6.5], "900 K": [0.22, 0.15, 0.51, 7.4]}}, "undoped_seebeck_coefficient_microvolt_per_K": {"300 K": 71, "600 K": -10, "900 K": -50}, "undoped_seebeck_coefficient_with_scattering_by_density_of_states_microvolt_per_K": {"300 K": -140, "600 K": 7, "900 K": -1}, "undoped_seebeck_coefficient_by_axis_microvolt_per_K": {"a": {"300 K": 628, "600 K": 249, "900 K": 100}, "c": {"300 K": -1173, "600 K": -655, "900 K": -420}}, "undoped_conductivity_over_relaxation_time_1e18_per_ohm_m_s": {"300 K": 1.6e-05, "600 K": 0.02, "900 K": 0.27}, "undoped_conductivity_over_relaxation_time_by_axis_1e18_per_ohm_m_s": {"a": {"300 K": 1.6e-05, "600 K": 0.021, "900 K": 0.29}, "c": {"300 K": 1.5e-05, "600 K": 0.017, "900 K": 0.24}}, "undoped_carriers_of_each_sign_per_cm3": {"300 K": 240000000000000.0, "600 K": 3.2e+17, "900 K": 5.1e+18}, "fermi_level_below_the_valence_band_top_eV": {"300 K": [-0.11, -0.05, 0.03, 0.21], "600 K": [-0.26, -0.14, -0.01, 0.18], "900 K": [-0.32, -0.26, -0.09, 0.14]}, "conductivity_mass_in_electron_masses": {"300 K": [0.82, 0.82, 0.84, 1.2], "600 K": [0.93, 0.93, 0.96, 1.3], "900 K": [1.1, 1.1, 1.2, 1.5]}, "seebeck_mass_in_electron_masses": {"300 K": [1.6, 1.6, 1.5, 1.7], "600 K": [1.4, 1.4, 1.4, 1.7], "900 K": [null, 1.6, 1.6, 1.8]}, "highest_power_factor_over_relaxation_time_1e10_W_per_m_K2_s": {"300 K": 8.9, "600 K": 20, "900 K": 34}, "doping_at_that_power_factor_per_cm3": {"300 K": 9e+19, "600 K": 3e+20, "900 K": 9e+20}, "seebeck_coefficient_at_that_power_factor_microvolt_per_K": {"300 K": 169, "600 K": 148, "900 K": 144}, "gap_of_these_bands_eV": 0.63}, "structure": {"cell": {"a": 5.929, "c": 11.845}, "sites": [["Ti", "2a", 0, 0, 0], ["Ti", "4d", 0, 0.5, 0.25], ["Ni", "8i", 0.2351, 0.2351, 0.134], ["Bi", "4c", 0, 0.5, 0], ["Sb", "4e", 0, 0, 0.2635]], "relaxed_in": "r²SCAN", "starting_structure": "a calculated one from the Open Quantum Materials Database"}, "ground_state": {"method": "r²SCAN", "program": "dft", "energy_above_hull_meV_per_atom": 0, "magnetic_order": "none"}, "notes_on_the_results": {"notes": ["The bands are r²SCAN's, corrected by a fit to HSE06's own levels at 35 k-points. Near the edges the fit misses a point that is left out of it by about 5 meV, on average.", "The bands have a gap of 0.63 eV, against a gap of 0.57 eV in r²SCAN with spin–orbit coupling. HSE06 was made self-consistent on a thin k-mesh, which can widen a narrow gap by about 0.05 eV.", "Within 0.3 eV of their top, the valence bands have maxima at the zone-boundary point k = (0.5, 0.5, 0) (2 valleys), at Γ (one valley, 0.20 eV lower), at a point near k = (0.28, 0, 0.39) (8 valleys, in one spin–orbit branch, 0.23 eV lower) and at Γ (one valley, 0.24 eV lower). Here k is in the reciprocal axes of the conventional cell. Valleys with a barrier of under 15 meV between them count as one. Where the coupling parts the spins, a valley that is named for a point may lie beside it. Where two bands cross, the interpolation can make the crossing look like a valley.", "The sums count the calculated bands' states within 1.2 eV of the band edges, with BoltzTraP2's limit on the Fermi function's argument (fd._FD_XMAX) set to 60. For the second set, our script finds the mean squared velocity at each energy in bins of 0.005 meV, on up to eight randomly shifted k-meshes.", "BoltzTraP2 interpolated the bands from 215 k-points that symmetry leaves distinct, and misses further points near the edges by about 2 meV. As a check, the sums were repeated with those further points in the interpolation, with other random shifts. That changes the given tables of Seebeck coefficients and conductivities by 10% or less, with a coefficient's size taken as at least 86 μV/K and at most 500. Any that it changes by over 10%, or doesn't give, is null, as is an axis's coefficient wherever its conductivity is. So is any mass or power factor that rests on one, or itself changes by over 10%, or whose best doping isn't settled. A Seebeck mass is also null where the coefficient is under 10 μV/K in size.", "The undoped crystal's own electrons and holes change the coefficient by 10 μV/K or more up to 10¹⁸ per cm³ at 600 K and up to 10¹⁹ at 900 K, and the second set's often at heavier doping and lower temperature too. Those values, of which some even have their sign reversed, hang on the gap, and on giving electrons and holes the same relaxation time.", "The undoped values hang on the gap, and the coefficient above all on the assumption that electrons and holes have the same relaxation time. At 300 and 600 K the two sets disagree even in its sign, so the bands alone don't settle it. At 300 K they hold only for a perfect crystal, since a real one's defects can outnumber so few carriers.", "The values without an axis are for grains of all orientations side by side. It can conduct under 5% as well along c as it does at best, so the coefficient there is of little use, and a few carriers of the other sign can set it.", "The remaining notes are on the crystal's structure and ground state.", "Without spin–orbit coupling, a narrow gap in r²SCAN of a compound of Sb, Te, Hg or Tl can be too wide as well as too narrow."]}, "run_times": {"this_property": ["r²SCAN+SOC single point with band energies, 7 runs (11 atoms, 5×5×5 k-mesh): from 26 s (bands at 27 k-points) to 59 s (bands at 22 k-points) on 16 vCPUs, summing to 4.5 min.", "Gaussian-process model of a hybrid's correction to the bands, 3 runs: 2 to 3 s each on 4 vCPUs (Intel Xeon), summing to 7 s.", "HSE06+SOC single point with band energies, 2 runs (11 atoms, 16 k-points, light settings): 3.1 min (bands at 12 k-points) and 3.9 min (bands at 18 k-points) on 16 vCPUs.", "BoltzTraP2, band interpolation and Boltzmann transport, 2 runs (11 atoms, 22 bands): 20 s (215 irreducible k-points) and 21 s (255 irreducible k-points) on 4 vCPUs (Intel Xeon).", "BoltzTraP2, band interpolation and search for valleys (11 atoms, 22 bands, 215 irreducible k-points): 3 s on 4 vCPUs (Intel Xeon).", "Together these used 3.1 vCPU-hours."]}}